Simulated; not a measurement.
{"formula": "Sr2YBiO6", "space_group": "Pn-3", "property": "relaxed structure and formation energy", "method": {"name": "r²SCAN", "program": "dft", "known_error": "On oxides and halides in our tests, it missed measured formation enthalpies by 0.07 eV per atom and volumes by 1% on average. Its competing phases and elements may have used any of our builds. Put on one zero, their energies agreed within 0.13 meV per atom in nine of ten, but about one magnetic run in fifty ended in another state."}, "notes": ["A learned potential took the relaxation's first steps, and DFT finished it. No distortion of lower symmetry was looked for, except any that an order of spins or orbitals brings, so the crystal may be unstable against one.", "The values with spin–orbit coupling rest on a further run, with no atom moved. All the others leave it out. In our tests on four compounds of Pb, formation energies lay 0.12 eV per atom below measured enthalpies on average without the coupling, and 0.03 below with it.", "The hull is built from a list of measured and predicted phases of these elements, in the same method. Most of those were relaxed by a learned potential and then loosely by DFT, which in a few left the potential's cell as it was.", "In our tests the cohesive energies of 22 transition metals missed by 0.4 eV per atom on average, and a compound carries its elements' errors in proportion.", "Without spin–orbit coupling, which lowers free atoms of Tl, Pb, Bi and Po, the cohesive energy is too high.", "A label such as Sr1 counts that element's sites, in the structure's order.", "The relaxed crystal is itself among the listed phases, one from the Materials Project.", "The gap in r²SCAN is typically 20 to 30% too narrow, by our tests."], "caution": "Some of these results are doubtful; see the notes after them.", "structure": {"origin_choice": 2, "cell": {"a": 8.437}, "sites": [["Sr", "2a", 0.25, 0.25, 0.25], ["Sr", "6d", 0.25, 0.75, 0.75], ["Y", "4b", 0, 0, 0], ["Bi", "4c", 0.5, 0.5, 0.5], ["O", "24h", 0.0342, 0.5412, 0.7579]], "relaxed_in": "r²SCAN", "before_relaxation": {"source": "a calculated one from the Materials Project", "space_group": "Pn-3", "origin_choice": 2, "cell": {"a": 8.548}, "sites": [["Sr", "2a", 0.25, 0.25, 0.25], ["Sr", "6d", 0.25, 0.75, 0.75], ["Y", "4b", 0, 0, 0], ["Bi", "4c", 0.5, 0.5, 0.5], ["O", "24h", 0.0353, 0.544, 0.7567]]}}, "values": {"formation_energy_eV_per_atom": -2.638, "energy_above_hull_meV_per_atom": 32, "cohesive_energy_eV_per_atom": 5.34, "band_gap_eV": 2.91, "gap_is_direct": true, "least_direct_gap_eV": 2.91, "density_g_per_cm3": 6.29, "volume_Å3_per_atom": 15.02, "magnetic_order": "none", "formation_energy_with_spin_orbit_eV_per_atom": -2.591, "band_gap_with_spin_orbit_eV": 2.94, "least_direct_gap_with_spin_orbit_eV": 2.94, "dimensions_of_bonding": 3, "is_polar": false, "nearest_neighbours_Å": {"Bi–O": 2.09, "Y–O": 2.22, "Sr–O": 2.53}, "neighbours": {"Sr1": "12 O at 2.98 Å [SrO₁₂ icosahedron]", "Sr2": "8 O (4 at 2.53 and 4 at 3.06 Å) [distorted SrO₈ cube; 4 more O at 3.43 Å]", "Y": "6 O at 2.22 Å [YO₆ octahedron]", "Bi": "6 O at 2.09 Å [BiO₆ octahedron]", "O": "1 Bi at 2.09 Å, 1 Y at 2.22 Å and 3 Sr (1 at 2.53, 1 at 2.98 and 1 at 3.06 Å)"}, "shortest_distances_of_other_pairs_Å": {"Sr–Y": 3.65, "Sr–Bi": 3.65}, "lowest_mixture_of_other_formulas": [{"formula": "Sr4Bi2O9", "space_group": "P2_1/c", "share_of_atoms": 0.75, "formation_energy_eV_per_atom": -2.206, "structure_is_by_analogy": true}, {"formula": "Y2O3", "space_group": "Ia-3", "share_of_atoms": 0.25, "formation_energy_eV_per_atom": -3.871, "structure_is_from": "the Materials Project"}], "energy_above_that_mixture_meV_per_atom": -15}, "notes_on_the_results": {"notes": ["Through its 12 O, Sr1 shares faces with 4 Y and 4 Bi, edges with 6 Sr, and corners with 12 Sr. Through its 8 O, Sr2 shares edges with 6 Sr, 4 Y and 4 Bi, and corners with 4 Sr. Through its 6 O, Y shares faces with 2 Sr, edges with 6 Sr, and corners with 6 Bi. Through its 6 O, Bi shares faces with 2 Sr, edges with 6 Sr, and corners with 6 Y.", "The formation energy is relative to fcc Sr (ferromagnetic in r²SCAN, unlike the real metal; the moments lower that metal by about 8 meV per Sr atom), hcp Y (ferromagnetic in r²SCAN, unlike the real metal; the moments lower that metal by about 40 meV per Y atom), rhombohedral Bi and O₂ molecules.", "The crystal lies 32 meV per atom above another structure of this formula, one built by analogy with a form of Sr₂DyBiO₆, in space group P2_1/c. That structure has a formation energy of −2.670 eV per atom and 14.8 Å³ per atom, and is listed with 20 atoms in its primitive cell. On its own mesh of k-points, that structure's gap is 2.8 eV in r²SCAN.", "No moments survive from a start with parallel spins.", "The band gap is direct, at Γ."]}, "run_times": {"relaxation_and_ground_state": ["The learned potential PET-MAD, first guess at the structure, which DFT may not use (40 atoms): 13 s on 4 vCPUs (Intel Xeon).", "r²SCAN single point, 2 runs (40 atoms): 3 s (5×5×5 k-mesh) and 3 s (3×3×3 k-mesh, spin-polarised) on one H100 GPU.", "r²SCAN single point (40 atoms, 3×3×3 k-mesh): 21 s on 4 vCPUs (Intel Xeon).", "r²SCAN relaxation (40 atoms, 3×3×3 k-mesh, 5 steps): 17 s on 16 vCPUs (Intel Xeon).", "r²SCAN single point with band energies (40 atoms, 3×3×3 k-mesh, bands at 31 k-points): 24 s on 16 vCPUs (Intel Xeon).", "r²SCAN single point with band energies (40 atoms, 3×3×3 k-mesh, bands at 3 k-points): 28 s on 4 vCPUs (Intel Xeon).", "r²SCAN+SOC single point with band energies (40 atoms, 3×3×3 k-mesh, bands at 10 k-points): 29 s on 16 vCPUs (Intel Xeon).", "Together these used 23 vCPU-minutes and 6 s of an H100."]}}